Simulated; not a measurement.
{"formula": "BAs", "space_group": "F-43m", "property": "a dopant's or impurity's charge states, levels and formation energy", "of": {"defect": "interstitial Li"}, "series": ["Guests between the atoms in BAs (F-43m)", "Li between the atoms in different crystals"], "results": {"r²SCAN": {"method": {"name": "r²SCAN supercell at one k-point, searched from several starting structures in PBEsol, corrected for its size, and set against HSE06's band edges, with the energies of the states that are stable or nearly so from a larger supercell of 128 atoms at four k-points", "program": "VASP 6.6.1 for the supercells and the alignment of the band edges, and our DFT code for the host's permittivities, gap in HSE06 and competing phases, with our own scripts for the search, the relaxations and the size correction", "known_error": "As it's run here, against 10 measured levels of interstitials (all in Si or Ge), this method was 0.08 eV off on average, or 7% of the gap (18% at worst), where guessing mid-gap is 27% off. Any that it didn't find in the gap (2) count as at its edge. That passed our mark. The tests of the method as it's run here weren't blind: the calculation, and our rules for which values count, were refined after results on those cases had been seen, though nothing was fitted to them. Formation energies were checked only for 8 interstitial 3d metals in Si, and were 0.43 eV (16%) from measured ones on average, and mostly too low.", "formation_energies": "They are VASP's, all lowered by 0.04 eV, which is our DFT code's difference from it on single points at a charge of +1, each with its own elements. That is because VASP's PAW files here are lighter."}, "values": {"host_band_gap_in_HSE06_eV": 1.83, "stable_charges": [1, 0], "transition_levels": [{"charges": "+1/0", "rests_on": "a hydrogen-like model with r²SCAN's band mass", "above_valence_band_eV": 1.78, "below_conduction_band_eV": 0.05, "kind": "shallow donor"}], "formation_energy_with_fermi_level_at_valence_band_top_eV": {"+1": 1.36, "0": 3.14}, "formation_energy_with_fermi_level_in_mid_gap_eV": 2.27, "growth_for_these_energies": {"favours_the_defect": "most", "chemical_potentials_from_elements_at_0_K_eV": {"Li": -1.27}, "in_equilibrium_with": ["the phases into which the crystal would decompose, in its place", "elemental As", "solid LiAs₇ (structure by analogy)"]}}, "bader_charges": {"method": "Bader's partition of r²SCAN's density in our DFT code, on VASP's structures and spins, in units of e. They are usually much smaller than formal charges.", "by_the_cell's_charge": {"+1": {"guest": 0.84, "nearest_neighbours": [{"element": "B", "count": 4, "mean_charge": 0.05, "in_the_perfect_crystal": 0.21}, {"element": "As", "count": 6, "mean_charge": -0.26, "in_the_perfect_crystal": -0.21}]}}}, "second_code": {"method": "Our DFT code repeated the stable states in r²SCAN as single points on VASP's structures and spins, with its own PAW files and its own energies of the elements. It then searched each for a lower electronic state, with the spin free and the atoms held. The structures, the band edges, any change in a larger supercell and any hydrogen-like estimate are taken from the first calculation, so those aren't checked.", "formation_energy_from_the_elements_in_mid_gap": {"VASP_eV": 1.04, "dft_eV": 1.0, "difference_as_percent": -3.9}, "search_by_charge": {"+1": "It found no state more than 0.05 eV lower."}}}, "HSE06": {"method": {"name": "HSE06 supercell at one k-point, with the atoms relaxed from where r²SCAN left them after a search in PBEsol, and corrected for its size, with r²SCAN's changes of energy in a larger supercell of 128 atoms at four k-points", "program": "Our DFT code, after the semilocal runs in VASP 6.6.1, with our own scripts for the search, the relaxations and the size correction", "known_error": "As it's run here, against 9 measured levels of interstitials (all in Si or Ge), this method was 0.13 eV off on average, or 12% of the gap (28% at worst), where guessing mid-gap is 26% off. Any that it didn't find in the gap (2) count as at its edge. That missed our pass mark, since it lacked over a fifth of the levels. It gave no value for 1 more. The tests of the method as it's run here weren't blind: the calculation, and our rules for which values count, were refined after results on those cases had been seen, though nothing was fitted to them."}, "values": {"host_band_gap_eV": 1.83, "stable_charges": [1, 0], "transition_levels": [{"charges": "+1/0", "rests_on": "a hydrogen-like model with r²SCAN's band mass", "above_valence_band_eV": 1.78, "below_conduction_band_eV": 0.05, "kind": "shallow donor"}]}}, "DD-RSH-CAM": {"method": {"name": "DD-RSH-CAM supercell at one k-point, with the atoms relaxed from where r²SCAN left them after a search in PBEsol, and corrected for its size, with r²SCAN's changes of energy in a larger supercell of 128 atoms at four k-points", "program": "Our DFT code, after the semilocal runs in VASP 6.6.1, with our own scripts for the search, the relaxations and the size correction", "known_error": "As it's run here, against 9 measured levels of interstitials (all in Si or Ge), this method was 0.23 eV off on average, or 20% of the gap (54% at worst), and mostly too high, where guessing mid-gap is 26% off. Any that it didn't find in the gap (2) count as at its edge. That missed our pass mark, since it lacked over a fifth of the levels. It gave no value for 1 more. The tests of the method as it's run here weren't blind: the calculation, and our rules for which values count, were refined after results on those cases had been seen, though nothing was fitted to them."}, "values": {"host_band_gap_eV": 1.79, "stable_charges": [1, 0], "transition_levels": [{"charges": "+1/0", "rests_on": "a hydrogen-like model with r²SCAN's band mass", "above_valence_band_eV": 1.75, "below_conduction_band_eV": 0.05, "kind": "shallow donor"}]}}}, "agreement": "The functionals r²SCAN, HSE06 and DD-RSH-CAM agree that this defect can turn positive (a donor level), and that it is stable at a charge of +1 and 0. A level counts here however deep it is, and needn't dope the crystal. The one level that can be compared is (+1/0): r²SCAN, HSE06 and DD-RSH-CAM make it shallow by the same hydrogen-like model, and differ by 1% of the gap. These results aren't independent: the hybrids start from r²SCAN's structures and spins, or from each other's, and try no other charge, and r²SCAN takes HSE06's band edges.", "formation_energy_from_the_elements_in_mid_gap": {"about": "The guest comes from its element at 0 K, and any atom that it replaces returns to its own, so no compound limits their chemical potentials. The Fermi level is in the middle of HSE06's gap, and each method has its own lowest charge there. The elements have r²SCAN's structures and magnetic orders in each method, but for weak moments and moves worth under 0.05 eV, and any change that r²SCAN found in a larger supercell is added in each. Unless it's noted otherwise, the r²SCAN and rev-vdW-DF2 values are VASP's, shifted by our DFT code's difference from it on single points in r²SCAN. The HSE06 value comes from the same code and supercells as its levels, with no dispersion forces. The rev-vdW-DF2 value comes from single points in VASP on r²SCAN's structures and spins, at each charge within 0.5 eV of the lowest in r²SCAN. HSE06's and rev-vdW-DF2's formation energies haven't been checked against measurements.", "r²SCAN": {"program": "VASP, shifted towards our DFT code", "charge": 1, "energy_eV": 1.0}, "HSE06": {"program": "our DFT code", "charge": 1, "energy_eV": 1.0, "by_charge_with_fermi_level_at_valence_band_top_eV": {"+1": 0.09}}, "rev-vdW-DF2": {"program": "VASP, shifted towards our DFT code", "charge": 1, "energy_eV": 1.05}, "agreement": {"on_the_sign": "they agree", "spread_eV": 0.05, "spread_as_percent_of_the_mean_size": 5}}, "explaining_quantities": {"about": "These are for the first supercell, and the charges that came out stable, except those whose energy is only an estimate. Each functional relaxes from the last one's structure, and stops once it's predicted to gain under 8 meV more (16 in r²SCAN, after its first step), so distances may be a few hundredths of an Å off its own minimum, or still the last one's. One k-point can split bonds that should be equal, by as much as 6% for a soft centre in a narrow gap, and so a splitting of that size doesn't show a real distortion. A guest's move off its site may be false too. Orbitals are Kohn–Sham ones at the supercell's one k-point, which misses the band edges, and count from that functional's own valence-band top with no correction for the cell's charge, so they aren't transition levels. The nearest atoms needn't all be bonded.", "host_band_edges_on_r²SCAN's_structure_with_the_mean_potentials_aligned": {"r²SCAN": {"valence_band_top_eV": 0.0, "conduction_band_bottom_eV": 1.37}, "HSE06": {"valence_band_top_eV": -0.3, "conduction_band_bottom_eV": 1.52}}, "host_static_permittivity_in_r²SCAN_principal_values": [9.4, 9.4, 9.4], "r²SCAN": {"moments_and_shares": "within VASP's atomic spheres", "by_charge": {"+1": {"no_atom_moved_in_this_functional": true, "nearest_atoms_Å": {"B": [2.1, 2.1, 2.12, 2.13], "As": [2.44, 2.44, 2.45, 2.45, 2.45, 2.46]}, "largest_move_of_a_host_atom_Å": 0.06, "the_cell's_moment_μB": 0, "highest_filled_orbital": {"eV": -0.39, "percent_on_the_guest": 0}, "lowest_empty_orbital": {"eV": 1.85, "percent_on_the_guest": 1}}}}, "HSE06": {"moments_and_shares": "Hirshfeld's and Voronoi's, in our DFT code", "by_charge": {"+1": {"no_atom_moved_in_this_functional": true, "nearest_atoms_Å": {"B": [2.1, 2.1, 2.12, 2.13], "As": [2.44, 2.44, 2.45, 2.45, 2.45, 2.46]}, "largest_move_of_a_host_atom_Å": 0.06, "the_cell's_moment_μB": 0, "highest_filled_orbital": {"eV": -0.46, "percent_on_the_guest": 0}, "lowest_empty_orbital": {"eV": 2.34, "percent_on_the_guest": 1}}}}, "DD-RSH-CAM": {"moments_and_shares": "Hirshfeld's and Voronoi's, in our DFT code", "by_charge": {"+1": {"no_atom_moved_in_this_functional": true, "nearest_atoms_Å": {"B": [2.1, 2.1, 2.12, 2.13], "As": [2.44, 2.44, 2.45, 2.45, 2.45, 2.46]}, "largest_move_of_a_host_atom_Å": 0.06, "the_cell's_moment_μB": 0, "highest_filled_orbital": {"eV": -0.44, "percent_on_the_guest": 0}, "lowest_empty_orbital": {"eV": 2.29, "percent_on_the_guest": 2}}}}}, "structure": {"host": {"relaxed_in": "r²SCAN", "relaxed_by": "our DFT code", "cell": {"a": 4.784}, "sites": [["B", "4a", 0, 0, 0], ["As", "4c", 0.25, 0.25, 0.25]], "starting_structure": "a measured one from the Crystallography Open Database"}, "defect_in_r²SCAN": {"supercell_vectors_Å": [[-7.177, 0.0, 7.177], [0.0, 7.177, 7.177], [-7.177, 7.177, 0.0]], "the_16_nearest_atoms_from_the_guest_by_charge_Å": {"+1": [["B", 1.21, 1.22, 1.21], ["B", -1.22, -1.22, 1.21], ["B", 1.22, -1.22, -1.23], ["B", -1.23, 1.23, -1.23], ["As", -0.01, 0.0, 2.44], ["As", 2.44, -0.01, -0.01], ["As", 0.0, -2.45, -0.01], ["As", -0.01, 2.45, -0.01], ["As", -2.45, 0.01, -0.01], ["As", -0.01, 0.0, -2.46], ["B", 1.2, -1.21, 3.59], ["B", 3.59, -1.21, 1.2], ["B", 3.59, 1.21, -1.21], ["B", -1.21, 1.21, 3.59], ["B", 1.2, -3.6, 1.2], ["B", 1.2, 3.6, -1.21]]}}}, "notes": {"on all the methods": ["Charges from +1 to −1 were calculated, in a supercell of 54 atoms whose images lie 10.1 Å apart. There, at one mean-value k-point, away from Γ, VASP relaxed 20 defect structures with PBEsol, and then, with r²SCAN, the best at each charge that the defect held. A relaxation stops, often at its first step in the second functional, once it is predicted to gain under 4 meV more in the first or 8 meV in the second (16 after its first step), and that gain is counted. One that runs out of steps may have up to 50 meV left. The size correction (after Kumagai and Oba) uses a static permittivity of 9.4. Of the structures in PBEsol, 12 began from random places, at a charge of +1. Where PBEsol left other forms near the best there, the lowest few were relaxed in r²SCAN too. That stage found no clearly lower state that is counted.", "At a charge of +1, it has 4 B at 2.10 to 2.13 Å and 6 As at 2.45 Å.", "Only its likeliest places and some random ones were calculated, so a lower one may have been missed.", "A guest that takes a host atom's site, and leaves that atom between the others, can count as this defect too, but the search often misses such forms. The values aren't compared with those of the two as separate defects, which may cost less.", "Only the nearest neighbours are listed, so longer bonds may be left out.", "Every value leaves out spin–orbit coupling, which in r²SCAN narrows the host's gap by 0.07 eV (5%).", "The host was relaxed with its symmetry kept. On a coarser k-mesh that both codes took, VASP's gap with the supercell's PAW files differs from our DFT code's in HSE06 by +0.004 eV (+0.2%), and in DD-RSH-CAM by +0.047 eV (+2.6%). The conduction-band bottom is set by our DFT code's gap, so depths below it from VASP's cells would change by as much against VASP's own.", "DD-RSH-CAM's share of exact exchange comes from the electronic permittivity in r²SCAN, and wasn't made self-consistent. Fitted to the screening in the random-phase approximation on r²SCAN's bands, its inverse range is 1.37 Å⁻¹.", "The search can still miss a lower structure. In 91 settled defects of a random sample, twelve further random starting structures at each charge that they held lowered the least energy at some Fermi level by over 0.1 eV in 11, in r²SCAN's first supercell. The median of those falls was 0.4 eV (17% of the gap), and the largest 1.9 eV. Counting unstable charges too, 27 of 424 states fell by over 0.1 eV. This record's values include no such further random structures.", "To scale any error here, 0.1 eV is 5.5% of this crystal's gap in HSE06. The tests and other runs of ours that the methods' notes cite mostly used earlier builds of the programs."], "on r²SCAN": ["Aligned by the mean electrostatic potential, HSE06's valence-band top lies 0.30 eV below r²SCAN's, and its conduction-band bottom 0.15 eV above r²SCAN's, whose gap is 1.37 eV with the supercell's settings. Unless it is said below, a deep level stays put while those edges move, so its depth changes by that edge's shift.", "With r²SCAN, VASP also relaxed the states that are stable or nearly so in a larger supercell, of 128 atoms whose images lie 13.5 Å apart, and corrected them likewise. That changed their energies by −0.03 eV at +1. In that cell they and the perfect crystal were last relaxed with four k-points in place of one, which by itself changed their energies by up to 0.01 eV. The results include those changes, while the structures are the first cell's. Any other charge takes the change of the nearest one that was repeated. Counting from the valence-band top, the first cell alone gave (+1/0) shallow, about 0.046 eV from the conduction-band bottom by a hydrogen-like model.", "The level (+1/0) is shallow: no deeper state of its electron was found by a search that began in PBEsol, and a hydrogen-like model with a calculated band mass of 0.29 free-electron masses binds it by roughly 0.046 eV.", "These energies put the crystal 23 meV per atom above its competing phases of other formulas, which is within the functional's error, so it is taken as level with them, which narrows the chemical potentials' range or fixes them. From its element at 0 K, whatever else that would form, it costs 1.27 eV less.", "The chemical potentials rest on energies at 0 K in r²SCAN, by our DFT code, of the elements, the host and any competing phases, each relaxed within its symmetry and searched for lower magnetic states in small cells. Those phases were picked from lists of known and predicted crystals by earlier calculations and learned potentials' estimates, so one may have been missed. Unmeasured cells that seem to be only the host with a little of the guest weren't counted.", "The potentials depend on a compound of which our lists have no measured structure. If it isn't really so stable, the defect would usually cost less."], "on HSE06": ["Our DFT code then relaxed the perfect cell and two of the defect's structures in HSE06, on the same lattice. The perfect cell's atoms hardly moved. The valence-band top is the perfect cell's highest level, moved by HSE06's step from its k-point to the true top, and the gap of 1.8 eV is HSE06's by our DFT code.", "At each structure's end our DFT code searched for a lower electronic state, with the net spin free. The atoms were held in that search, so it can miss a state that is lower only once they have moved. For the states that count it found none more than 0.03 eV lower.", "With r²SCAN, VASP also relaxed the states that are stable or nearly so in a larger supercell, of 128 atoms whose images lie 13.5 Å apart, and corrected them likewise. That changed their energies by −0.03 eV at +1. In that cell they and the perfect crystal were last relaxed with four k-points in place of one, which by itself changed their energies by up to 0.01 eV. HSE06 wasn't run in that cell, and its energies at those charges are given the same changes. Any other charge takes the change of the nearest one that was repeated.", "As the Fermi level rises through the gap, the defect's charge goes from +1 to 0. (+1/0) is shallow: no deeper state of its electron was found, and a hydrogen-like model with a calculated band mass of 0.29 free-electron masses binds it by roughly 0.046 eV. No negative state was found to be stable in the gap.", "Counting from the valence-band top, the study from r²SCAN's energies, in the same gap, has (+1/0) shallow, about 0.046 eV from the conduction-band bottom by a hydrogen-like model.", "In HSE06 some of the charge is in a band at a charge of 0, so that state is left out.", "The defect's own relaxation in HSE06 gained 0.00 eV at +1.", "These further numbers aren't settled. A state at a charge of 0 isn't counted, since some of the charge is in a band. If it is counted, then by HSE06's own states, at +1 and 0, (+1/0) lies 0.15 eV inside the conduction band. The energy of so spread an electron depends on the cell. At its one k-point, the perfect crystal's lowest empty level lies 0.59 eV above the conduction-band bottom, and the electron gains up to 0.18 eV by exchange with itself.", "A shallow level's depth isn't the hybrid's own, since the model takes the mass and permittivity that the study in r²SCAN used."], "on DD-RSH-CAM": ["Our DFT code then relaxed the perfect cell and two of the defect's structures in DD-RSH-CAM, on the same lattice. The perfect cell's atoms hardly moved. The valence-band top is the perfect cell's highest level, moved by DD-RSH-CAM's step from its k-point to the true top, and the gap of 1.8 eV is DD-RSH-CAM's by our DFT code. DD-RSH-CAM's share of exact exchange falls from 100% at short range to 11% at long range, which is the inverse of the crystal's electronic permittivity, and is half way between at 0.3 Å.", "At each structure's end our DFT code searched for a lower electronic state, with the net spin free. The atoms were held in that search, so it can miss a state that is lower only once they have moved. For the states that count it found none more than 0.03 eV lower.", "With r²SCAN, VASP also relaxed the states that are stable or nearly so in a larger supercell, of 128 atoms whose images lie 13.5 Å apart, and corrected them likewise. That changed their energies by −0.03 eV at +1. In that cell they and the perfect crystal were last relaxed with four k-points in place of one, which by itself changed their energies by up to 0.01 eV. DD-RSH-CAM wasn't run in that cell, and its energies at those charges are given the same changes. Any other charge takes the change of the nearest one that was repeated.", "As the Fermi level rises through the gap, the defect's charge goes from +1 to 0. (+1/0) is shallow: no deeper state of its electron was found, and a hydrogen-like model with a calculated band mass of 0.29 free-electron masses binds it by roughly 0.046 eV. No negative state was found to be stable in the gap.", "Counting from the valence-band top, the study from r²SCAN's energies, in HSE06's gap of 1.8 eV, has (+1/0) shallow, about 0.046 eV from the conduction-band bottom by a hydrogen-like model.", "In DD-RSH-CAM some of the charge is in a band at a charge of 0, so that state is left out.", "The defect's own relaxation in DD-RSH-CAM gained 0.00 eV at +1.", "These further numbers aren't settled. A state at a charge of 0 isn't counted, since some of the charge is in a band. If it is counted, then by DD-RSH-CAM's own states, at +1 and 0, (+1/0) lies 0.07 eV inside the conduction band. The energy of so spread an electron depends on the cell. At its one k-point, the perfect crystal's lowest empty level lies 0.58 eV above the conduction-band bottom, and the electron gains up to 0.22 eV by exchange with itself.", "A shallow level's depth isn't the hybrid's own, since the model takes the mass and permittivity that the study in r²SCAN used."]}, "run_times": ["HSE06 single point, with a search for lower states, in our DFT code (54 atoms): 251 s on 8 vCPUs (Intel Xeon).", "HSE06 relaxation, with a search for lower states, in our DFT code, 3 runs (54 to 55 atoms): 86 to 213 s each on 8 vCPUs (Intel Xeon).", "HSE06 band edges of the host in our DFT code (2 atoms): 4 s on 16 vCPUs (AMD EPYC).", "DD-RSH-CAM single point, with a search for lower states, in our DFT code (54 atoms): 278 s on 8 vCPUs (Intel Xeon).", "DD-RSH-CAM relaxation, with a search for lower states, in our DFT code, 3 runs (54 to 55 atoms): 118 to 608 s each on 8 vCPUs (Intel Xeon).", "DD-RSH-CAM band edges of the host in our DFT code (2 atoms): 4 s on 16 vCPUs (AMD EPYC).", "HSE06 single point of a reference in our DFT code (1 atoms): 7 s on 8 vCPUs (AMD EPYC).", "r²SCAN single point, with a search for lower states, in our DFT code, 2 runs (54 to 55 atoms): 41 to 55 s each on 8 vCPUs (Intel Xeon).", "r²SCAN single point of a reference in our DFT code (1 atoms): 3 s on 8 vCPUs (AMD EPYC)."]}